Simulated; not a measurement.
{"formula": "La4CoGe2", "space_group": "P2_1/m", "property": "Bader charges", "method": {"name": "r²SCAN, with Bader's analysis of the density", "program": "our DFT code", "known_error": "In our tests on over 100 crystals, our DFT code's and VASP's mean charges of an element differed by 0.01 e in the median, and by about 0.3 e at most, in perchlorates, where our DFT code's match a calculation with all the electrons."}, "notes": ["Sites are numbered by element in the order of the structure's list, and are given only where an element's atoms differ by 0.05 e or more.", "A Bader charge is not an oxidation state: in a salt it's usually smaller, and in an alloy it also counts how the atoms share the space.", "Our own script averages the atoms' charges, and gives any maximum of the density on a bond between two like atoms of a non-metal or metalloid to those atoms.", "Electrons between the atoms, as in an electride, count as an atom's unless the density has a maximum there.", "The remaining notes are on the crystal's structure and ground state.", "r²SCAN puts the magnetic metals Cr, Fe and Co too low in energy beside many of their compounds, so one that has been made can seem unstable, most of all where that element is among its competing phases."], "structure": {"cell": {"a": 6.495, "b": 6.765, "c": 8.799, "beta": 98.59}, "sites": [["La", "2e", 0.175, 0.25, 0.0631], ["La", "2e", 0.8344, 0.25, 0.6442], ["La", "4f", 0.3395, 0.5016, 0.7159], ["Co", "2e", 0.4789, 0.25, 0.4036], ["Ge", "2e", 0.1171, 0.25, 0.3972], ["Ge", "2e", 0.6854, 0.25, 0.9624]], "relaxed_in": "r²SCAN", "starting_structure": "a calculated one from the Alexandria database"}, "values": {"mean_charges_e": {"La": 1.08, "Co": -0.94, "Ge": -1.69}, "charges_of_unlike_sites_e": {"La1": 1.32, "La2": 1.14, "La3": 0.93, "Ge1": -1.47, "Ge2": -1.9}, "mean_basin_volumes_Å3": {"La": 26.0, "Co": 19.5, "Ge": 33.9}}, "ground_state": {"method": "r²SCAN", "program": "our DFT code", "energy_above_hull_meV_per_atom": 108, "magnetic_order": "none"}, "run_times": {"this_property": ["Our DFT code, r²SCAN single point with Bader charges (14 atoms, 224 k-points): 61 s on 16 vCPUs (Intel Xeon)."]}}